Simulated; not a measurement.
{"formula": "KInSbH", "space_group": "R3m", "property": "effective masses", "method": {"name": "r²SCAN+rVV10 without spin–orbit coupling or phonons, as the bare bands' conductivity masses, averaged over each edge's carriers at 300 K", "program": "The DFT code and BoltzTraP2 26.3.1", "known_error": "In our tests against HSE06 with spin–orbit coupling, r²SCAN's mean masses were 8% off for the electrons of 12 semiconductors and 13% off for the holes of nine, which were mostly too light."}, "notes": ["A carrier's mass is the harmonic mean over directions.", "The distance to the next band is the least at one k-point, among the states within 0.1 eV of the edge.", "Spin–orbit coupling on its heavy atoms can change the masses markedly.", "Spin–orbit coupling splits a degenerate valence top, and can make the holes' density-of-states mass lighter.", "Values are capped at 50 mₑ. A heavier mass is only rough, and the interpolation's noise can make it far too light.", "Coordinates of k are in the reciprocal axes of the conventional cell.", "The remaining notes are on the crystal's structure and ground state.", "The gap in r²SCAN+rVV10 is typically 20 to 30% too narrow, by our tests.", "With spin–orbit coupling a gap in r²SCAN+rVV10 is usually too narrow, so it needn't be nearer the real one than the gap without."], "structure": {"cell": {"a": 4.543, "c": 19.223}, "sites": [["K", "3a", 0, 0, 0], ["In", "3a", 0, 0, 0.4807], ["Sb", "3a", 0, 0, 0.2019], ["H", "3a", 0, 0, 0.386]], "relaxed_in": "r²SCAN+rVV10", "starting_structure": "a calculated one from the Alexandria database"}, "values": {"electron_mass_mₑ": 0.1, "electron_masses_by_direction_mₑ": {"in the ab plane": 0.075, "along c": 0.54}, "electron_density_of_states_mass_mₑ": 0.14, "effective_density_of_conduction_states_at_300_K_per_cm3": 1.2e+18, "conduction_bottom_at": "zone-boundary point k = (0, 0, 1.5)", "distance_to_the_next_conduction_band_eV": 2.1, "hole_mass_mₑ": 0.45, "hole_masses_by_direction_mₑ": {"in the ab plane": 0.3, "along c": "over 50"}, "hole_density_of_states_mass_mₑ": 2.1, "effective_density_of_valence_states_at_300_K_per_cm3": 7.9e+19, "valence_top_at": "Γ", "distance_to_the_next_valence_band_eV": 0.0}, "ground_state": {"method": "r²SCAN+rVV10", "program": "dft", "energy_above_hull_meV_per_atom": 24, "magnetic_order": "none"}, "notes_on_the_results": {"notes": ["Holes, whose edge lies at Γ: 0.30 mₑ in the ab plane and 210 along c, with a harmonic mean of 0.45. Their density-of-states mass, with all bands and valleys, is 2.15 mₑ. Two bands meet at the edge, to within 5 meV.", "The remaining notes are on the crystal's structure and ground state.", "The crystal lies 24 meV per atom above another structure of this formula, one from our own calculations in space group P3m1."]}, "run_times": {"this_property": ["r²SCAN+rVV10 single point with band energies, 6 runs (4 atoms, 108 k-points): from 7 s (bands at 58 k-points) to 15 s (bands at 216 k-points) on 4 vCPUs (Intel Xeon), summing to 71 s.", "BoltzTraP2, band interpolation and Boltzmann transport (4 atoms, 4 bands, 680 irreducible k-points): 28 s on 4 vCPUs (AMD EPYC).", "Together these used 6.6 vCPU-minutes."]}}